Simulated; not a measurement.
{"film": "amorphous MgAl₂O₄", "guest": "Na", "charge": "+1", "method": "Plane-wave PAW DFT in our DFT code, at Γ, in fixed periodic cells with one added atom of the guest. Many starts were proposed by a learned potential, and r²SCAN found every structure here, with a cutoff of 330 eV, coarse grids and a held total spin. Energies are single points at those structures, with a free spin and the program's search for lower electronic states, in r²SCAN, r²SCAN+rVV10 and PBEsol at 570 eV, and in HSE06 and DD-PBE0 at 510 eV. (The cutoffs are smooth, and the program's warnings quote their upper ends, 10% higher.) Another method may prefer another site, spin or path than r²SCAN's. DD-PBE0 is PBE0 with 1/ε∞ of exact exchange, here 0.36. A full shell with a wide gap was tested for a magnetic state only in r²SCAN. There is no spin–orbit coupling, and no thermal or zero-point term. A cell's highest filled and lowest empty Kohn–Sham levels are given where they lie at the guest, shifted for its images, which can put them outside the gap.", "cells": "The film is modelled by 6 periodic cells, with no surface, which were chosen from 8 for a low energy and a wide gap. First the learned potential PET-MAD-S 1.6 quenched them from the melt at a median rate of about 60 K/ps, with springs to keep hot anions from pairing. r²SCAN, in an earlier build of our DFT code, then aged each by keeping whichever of over 100 local disturbances lowered it, and r²SCAN+rVV10 relaxed it to zero stress. This record uses 2 of them.", "check_against_measurements": "This film and charge haven't been checked. In the method's main check, which it missed, singly charged ions' barriers in SiO₂ and As₂Se₃ were about a quarter too low. Six looser comparisons were from 56% too low to 31% too high, and four disputed or doubtful measurements were missed by factors of 2 to 9.", "known_errors": "Cells' barriers scatter by a median 21% of their mean. A missed chain leaves a barrier too high, and a missed site too low. Searched twice as hard from another seed, 11 barriers under 2.8 eV moved by a mean of 7% (37% at worst). Higher ones are usually too high: 11 moved by a mean of 12% (39% at worst), mostly downwards. The RPA, at r²SCAN's structures, differed from 113 full shells' barriers by a mean of 4%, and VASP's r²SCAN from 14 barriers by 1%. In cells four times as large, 9 barriers at charge +1 moved by a mean of 1.4%, and 3 other saddles weren't found again. Real films have rarer and deeper traps, and other defects, than a few small cells do.", "film_alone": {"atoms_in_a_cell": {"Al": 30, "Mg": 15, "O": 60}, "density_g_per_cm3": 3.11, "r²SCAN_permittivity_at_Γ_as_a_median_of_three_cells": {"static": 8.49, "optical": 2.79}, "gap_at_Γ_eV": {"r²SCAN": 4.29, "r²SCAN+rVV10": 4.22, "PBEsol": 3.54, "HSE06": 5.33, "DD-PBE0": 7.17}}, "definitions": "A cell's barrier is the highest top on the lowest chain of hops found that takes the guest from its lowest site to a site at least 10 Å away, and counts from the lowest site. The search, in r²SCAN, pulled the guest from the low sites in many directions, ran elastic bands between some of them, converged the saddles that mattered, and relaxed to both sides of each. The other methods were run only at the first site and r²SCAN's one or two highest tops, so they can miss their own highest. It's that atom's own barrier, with no field and no other defect. The charge is the whole cell's, and the barrier has no correction for its images. The film's strain energy is that of its atoms as they stand, with the guest taken away, over the untouched film. Its lasting change compares the last site with the first, each emptied and relaxed. Two of the film's atoms count as bonded up to 0.33 Å over their covalent radii's sum, unless both are Si, Ge, B or P and they share two or more N, O or C neighbours. A bond is listed as broken or made only if their distance also changes by over 0.5 Å, and a metal's contacts with metals, Si or Ge aren't listed.", "this_charge's_mean_energy_over_the_stablest_at_mid-gap_eV": {"r²SCAN": 0.0, "HSE06": 0.0}, "mean_barrier_eV": {"r²SCAN": 2.48, "r²SCAN+rVV10": 2.5, "PBEsol": 2.39, "HSE06": 2.39, "DD-PBE0": 2.32}, "methods_spread_percent_of_r²SCAN's": 7, "methods_agree_on_the_cells'_order": true, "rates": {"about": "log₁₀ of the rate a second of such a move, from each method's mean barrier, with an assumed prefactor of 10¹³ a second, no field, and the film and the charge unchanged. An error of 0.2 eV is 1.5 powers of ten at 400 °C.", "100 °C": {"r²SCAN": -20.5, "r²SCAN+rVV10": -20.8, "PBEsol": -19.3, "HSE06": -19.3, "DD-PBE0": -18.3, "r²SCAN's_slowest_and_fastest_cells": [-22.1, -18.8]}, "400 °C": {"r²SCAN": -5.6, "r²SCAN+rVV10": -5.7, "PBEsol": -4.9, "HSE06": -4.9, "DD-PBE0": -4.4, "r²SCAN's_slowest_and_fastest_cells": [-6.4, -4.6]}}, "by_cell": {"cell 1": {"search": "143 pulls and 8 bands met 47 sites and 13 converged saddles, in 4,315 force calls, of which the last 3,917 gained little or nothing.", "barrier_eV": {"r²SCAN": 2.6, "r²SCAN+rVV10": 2.63, "PBEsol": 2.53, "HSE06": 2.48, "DD-PBE0": 2.37, "RPA on r²SCAN's orbitals, at Γ only, with a screening cutoff of 400 eV": 2.53}, "r²SCAN": {"lowest_site": {"film's_bonds_changed": "none", "neighbours_Å": "O 2.13, O 2.21, O 2.27, O 2.42, O 2.56, Al 2.58", "guest's_Bader_charge_e": 0.86, "cell's_moment_μB": 0, "film's_strain_energy_eV": 0.71, "atoms_within_3.6_Å_of_the_guest_xyz": "O -0.93 -0.98 1.65; O 0.45 2.16 0.10; O -1.88 -0.81 -0.98; O 1.32 -0.71 -1.89; O 2.10 -0.57 1.36; Al 2.43 -0.75 -0.43; Al -0.91 2.45 -1.03; Al -2.13 -1.90 0.72; O -1.41 1.31 -2.27; Mg 0.83 -1.77 2.34; O -2.37 1.97 0.06; O 1.68 -2.56 -0.39; Al -1.38 -0.43 -2.74; Al -3.03 0.43 -0.48; O 2.87 0.99 -0.85; Al -1.23 0.09 3.02; Al 2.20 2.42 -0.13; Al 0.88 -2.48 -2.18; Mg 1.99 1.10 -2.65; Mg -0.13 3.04 1.76"}, "highest_top": {"distance_from_the_lowest_site_Å": 2.9, "film's_bonds_changed_since_then": {"broken": {"Al–O": 1, "Mg–O": 2}, "made": {"Al–O": 1, "Mg–O": 3}}, "neighbours_Å": "O 2.03, O 2.04, O 2.11, O 2.19, Al 2.36, O 2.47, O 2.75", "guest's_Bader_charge_e": 0.84, "cell's_moment_μB": 0, "film's_strain_energy_eV": 2.06, "atoms_within_3.6_Å_of_the_guest_xyz": "O 0.19 2.02 -0.01; O -0.14 -0.06 -2.03; O -0.07 -2.04 0.53; O -0.40 0.26 2.14; Al 0.67 -1.19 1.93; O 2.14 -0.58 1.09; Al -0.72 1.63 -1.75; Al -0.18 -1.87 -1.78; Al 0.10 1.94 1.76; O -2.25 1.24 -0.99; O 1.59 -2.27 -1.44; Al 2.63 -1.92 0.05; Mg -1.85 -2.57 1.07; Mg -2.58 2.20 0.63"}, "hops": [{"top_eV": 2.6, "neighbours_at_the_top_Å": "O 2.03, O 2.04, O 2.11, O 2.19, Al 2.36, O 2.47, O 2.75", "next_site_eV": 0.43, "neighbours_there_Å": "O 2.13, O 2.17, O 2.20, O 2.22, O 2.46, O 2.78", "guest_moves_Å": 4.6, "film's_largest_move_Å": 0.6, "lesser_sites_passed": 2}, {"top_eV": 1.74, "neighbours_at_the_top_Å": "O 2.12, O 2.25, O 2.36, Mg 2.52, O 2.59, O 2.68, O 2.75, O 2.85", "next_site_eV": 1.43, "neighbours_there_Å": "O 2.10, O 2.24, O 2.37, O 2.48, Al 2.62, Mg 2.65, O 2.69, O 2.80", "guest_moves_Å": 3.4, "film's_largest_move_Å": 1.1, "lesser_sites_passed": 2}, {"top_eV": 1.97, "neighbours_at_the_top_Å": "O 2.02, O 2.11, O 2.20, Al 2.35, O 2.38, O 2.78", "next_site_eV": 0.01, "neighbours_there_Å": "O 2.13, O 2.22, O 2.28, O 2.37, Al 2.59, O 2.62, O 2.91", "guest_moves_Å": 3.4, "film's_largest_move_Å": 1.1, "lesser_sites_passed": 1}], "film's_bonds_changed_at_the_end": {"broken": {"Mg–O": 1}, "made": {"Mg–O": 1}}, "lasting_change_in_the_film_eV": 0.04}}, "cell 2": {"search": "229 pulls and 21 bands met 45 sites and 14 converged saddles, in 4,926 force calls, of which the last 3,737 gained little or nothing.", "barrier_eV": {"r²SCAN": 2.36, "r²SCAN+rVV10": 2.36, "PBEsol": 2.25, "HSE06": 2.3, "DD-PBE0": 2.26}, "r²SCAN": {"lowest_site": {"film's_bonds_changed": "none", "neighbours_Å": "O 2.36, O 2.42, O 2.54, O 2.77, O 2.78, O 2.86", "guest's_Bader_charge_e": 0.89, "cell's_moment_μB": 0, "film's_strain_energy_eV": 0.56, "atoms_within_3.6_Å_of_the_guest_xyz": "O 1.51 1.80 0.20; O -1.10 0.24 -2.14; O -0.07 0.78 2.42; O 0.11 -2.29 -1.56; O 1.52 0.39 -2.29; O -2.67 1.02 0.11; O 2.65 -1.54 -0.38; Al -1.22 -1.51 -2.41; Mg 1.88 1.30 2.13; Al 2.39 1.52 -1.35; O 0.78 -2.80 1.25; Al -2.48 1.17 -1.62; Mg 1.84 -1.60 -2.20; Mg -3.14 -0.90 0.37; O -2.30 -1.34 2.10; Al -1.26 -0.30 3.16; O -2.58 -1.88 -1.23; Al 2.37 -2.10 1.36; Al 0.45 -3.48 -0.34; Al 0.22 0.63 -3.46; O 3.12 -0.38 1.71; Al 0.93 3.46 0.23"}, "highest_top": {"distance_from_the_lowest_site_Å": 10.8, "film's_bonds_changed_since_then": {"broken": {"Mg–O": 1}}, "neighbours_Å": "O 2.11, O 2.14, O 2.15, O 2.17, O 2.30", "guest's_Bader_charge_e": 0.84, "cell's_moment_μB": 0, "film's_strain_energy_eV": 1.57, "atoms_within_3.6_Å_of_the_guest_xyz": "O -2.05 0.39 -0.32; O -0.63 -1.89 0.79; O 2.07 0.41 0.40; O 0.84 -0.16 -2.00; O -0.27 1.78 1.43; Al -2.21 -1.14 0.48; Mg -1.36 2.37 -0.23; Al 2.33 0.56 -1.34; Mg 2.20 -1.56 0.68; Al 1.57 1.81 1.41; Mg 0.70 -2.16 -2.25; Al 0.11 0.98 -3.09; O -0.32 2.48 -2.15; Al -0.81 1.30 3.08; O 2.14 -2.55 -0.92"}, "hops": [{"top_eV": 1.84, "neighbours_at_the_top_Å": "O 2.08, O 2.15, O 2.27, O 2.44, Al 2.54, O 2.64", "next_site_eV": 1.34, "neighbours_there_Å": "O 2.16, O 2.22, O 2.25, O 2.28, Mg 2.59, O 2.72", "guest_moves_Å": 4.9, "film's_largest_move_Å": 0.6}, {"top_eV": 2.19, "neighbours_at_the_top_Å": "O 2.05, O 2.05, O 2.27, O 2.45, O 2.62, O 2.67", "next_site_eV": 1.62, "neighbours_there_Å": "O 2.14, O 2.27, O 2.30, O 2.34, O 2.39, O 2.39, Al 2.61", "guest_moves_Å": 3.5, "film's_largest_move_Å": 1.7, "lesser_sites_passed": 1}, {"top_eV": 2.36, "neighbours_at_the_top_Å": "O 2.11, O 2.14, O 2.15, O 2.17, O 2.30", "next_site_eV": 1.76, "neighbours_there_Å": "O 2.21, O 2.21, O 2.23, O 2.28, O 2.58, O 2.78", "guest_moves_Å": 4.2, "film's_largest_move_Å": 1.8, "lesser_sites_passed": 3}], "film's_bonds_changed_at_the_end": {"broken": {"Mg–O": 2}, "made": {"Mg–O": 1}}, "lasting_change_in_the_film_eV": 0.0}}}, "run_times": ["further relaxations at one charge, in r²SCAN at the searches' cutoff, in our DFT code, 2 runs (106 atoms): 565 to 939 s each on 8 vCPUs (AMD EPYC, Intel Xeon).", "a stretch of the search for hops, in r²SCAN at the searches' cutoff, in our DFT code, 2 runs (106 atoms): 4,669 to 5,169 s each on 16 vCPUs (Intel Xeon 6975P-C).", "single points in r²SCAN, with the search for lower states, in our DFT code, 5 runs (105 to 106 atoms): 28 to 343 s each on 8 vCPUs (AMD EPYC, Intel Xeon).", "single points in r²SCAN, then r²SCAN+rVV10, then PBEsol, with the search for lower states, in our DFT code, 5 runs (106 atoms): 38 to 87 s each on 8 vCPUs (AMD EPYC, Intel Xeon).", "single points in HSE06, then DD-PBE0, with the search for lower states, in our DFT code, 5 runs (106 atoms): 144 to 227 s each on 16 vCPUs (Intel Xeon).", "relaxations of the film with the guest taken out, in r²SCAN at the searches' cutoff, in our DFT code, 2 runs (105 atoms): 181 to 295 s each on 4 vCPUs (Intel Xeon).", "single point with r²SCAN, then the RPA, in our DFT code, 2 runs (106 atoms): 30 to 33 s each on one H100.", "bands that could complete a lower chain, in r²SCAN at the searches' cutoff, in our DFT code (106 atoms): 35 s on one H100."]}